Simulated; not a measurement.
{"formula": "LiTa6O15", "space_group": "Pmc2_1", "property": "electric field gradients and quadrupole couplings", "method": {"name": "r²SCAN", "program": "dft", "known_error": "In our tests on 74 crystals, 83 quadrupole couplings of various elements lay typically 10% from the measured ones, and within 25% four times in five, though small ones can be far off."}, "notes": ["The gradients are for atoms at rest. Vzz is the tensor's principal value of largest size. A coupling is the size of eQVzz/h, for the isotope's tabulated quadrupole moment Q (Stone, IAEA, INDC(NDS)-0833, 2021). A site's number counts its element's sites in the structure's order.", "Spin–orbit coupling is left out, which can move the gradients at and beside Ta. In our tests it moved some heavy elements' by next to nothing, and Bi's in Bi₂Se₃ by over half."], "caution": "Some of these results are doubtful; see the notes after them.", "values": {"sites": {"Li": {"Vzz_1e21_V_per_m2": 0.18, "asymmetry": 0.73, "Vzz_axis": "at 77° to its shortest bond (to O)", "isotope": "7Li", "quadrupole_coupling_size_MHz": 0.173, "highest_NQR_line_MHz": 0.094}, "Ta1": {"Vzz_1e21_V_per_m2": -14.8, "asymmetry": 0.86, "isotope": "181Ta", "quadrupole_coupling_size_MHz": 1135, "highest_NQR_line_MHz": 224}, "Ta2": {"Vzz_1e21_V_per_m2": -38.5, "asymmetry": 0.37, "isotope": "181Ta", "quadrupole_coupling_size_MHz": 2950, "highest_NQR_line_MHz": 623}, "Ta3": {"Vzz_1e21_V_per_m2": -39.3, "asymmetry": 0.09, "isotope": "181Ta", "quadrupole_coupling_size_MHz": 3010, "highest_NQR_line_MHz": 645}, "Ta4": {"Vzz_1e21_V_per_m2": -39.8, "asymmetry": 0.05, "isotope": "181Ta", "quadrupole_coupling_size_MHz": 3050, "highest_NQR_line_MHz": 653}, "Ta5": {"Vzz_1e21_V_per_m2": 29.4, "asymmetry": 0.27, "isotope": "181Ta", "quadrupole_coupling_size_MHz": 2253, "highest_NQR_line_MHz": 479}, "Ta6": {"Vzz_1e21_V_per_m2": 109, "asymmetry": 0.34, "isotope": "181Ta", "quadrupole_coupling_size_MHz": 8387, "highest_NQR_line_MHz": 1776}, "O1": {"Vzz_1e21_V_per_m2": 1.44, "asymmetry": 0.68, "isotope": "17O", "quadrupole_coupling_size_MHz": 0.891, "highest_NQR_line_MHz": 0.248}, "O2": {"Vzz_1e21_V_per_m2": -0.82, "asymmetry": 0.64, "isotope": "17O", "quadrupole_coupling_size_MHz": 0.505, "highest_NQR_line_MHz": 0.142}, "O3": {"Vzz_1e21_V_per_m2": 0.67, "asymmetry": 0.6, "isotope": "17O", "quadrupole_coupling_size_MHz": 0.416, "highest_NQR_line_MHz": 0.117}, "O4": {"Vzz_1e21_V_per_m2": 0.39, "asymmetry": 0.61, "isotope": "17O", "quadrupole_coupling_size_MHz": 0.243, "highest_NQR_line_MHz": 0.069}, "O5": {"Vzz_1e21_V_per_m2": 1.82, "asymmetry": 0.18, "isotope": "17O", "quadrupole_coupling_size_MHz": 1.13, "highest_NQR_line_MHz": 0.336}, "O6": {"Vzz_1e21_V_per_m2": -4.83, "asymmetry": 0.22, "isotope": "17O", "quadrupole_coupling_size_MHz": 2.99, "highest_NQR_line_MHz": 0.888}, "O7": {"Vzz_1e21_V_per_m2": -4.46, "asymmetry": 0.37, "isotope": "17O", "quadrupole_coupling_size_MHz": 2.76, "highest_NQR_line_MHz": 0.807}, "O8": {"Vzz_1e21_V_per_m2": -4.46, "asymmetry": 0.54, "isotope": "17O", "quadrupole_coupling_size_MHz": 2.76, "highest_NQR_line_MHz": 0.787}, "O9": {"Vzz_1e21_V_per_m2": 3.59, "asymmetry": 0.56, "isotope": "17O", "quadrupole_coupling_size_MHz": 2.22, "highest_NQR_line_MHz": 0.633}, "O10": {"Vzz_1e21_V_per_m2": -2.7, "asymmetry": 0.56, "isotope": "17O", "quadrupole_coupling_size_MHz": 1.67, "highest_NQR_line_MHz": 0.476}, "O11": {"Vzz_1e21_V_per_m2": 2.91, "asymmetry": 0.76, "isotope": "17O", "quadrupole_coupling_size_MHz": 1.8, "highest_NQR_line_MHz": 0.496}, "O12": {"Vzz_1e21_V_per_m2": -2.56, "asymmetry": 0.56, "isotope": "17O", "quadrupole_coupling_size_MHz": 1.58, "highest_NQR_line_MHz": 0.45}, "O13": {"Vzz_1e21_V_per_m2": -3.02, "asymmetry": 0.64, "isotope": "17O", "quadrupole_coupling_size_MHz": 1.87, "highest_NQR_line_MHz": 0.525}, "O14": {"Vzz_1e21_V_per_m2": -1.49, "asymmetry": 0.17, "isotope": "17O", "quadrupole_coupling_size_MHz": 0.92, "highest_NQR_line_MHz": 0.275}, "O15": {"Vzz_1e21_V_per_m2": 0.99, "asymmetry": 0.44, "isotope": "17O", "quadrupole_coupling_size_MHz": 0.615, "highest_NQR_line_MHz": 0.178}}}, "structure": {"cell": {"a": 3.861, "b": 8.984, "c": 16.851}, "sites": [["Li", "2a", 0, 0.1542, 0.0208], ["Ta", "2b", 0.5, 0.0486, 0.1362], ["Ta", "2b", 0.5, 0.1843, 0.8255], ["Ta", "2b", 0.5, 0.1866, 0.4428], ["Ta", "2b", 0.5, 0.3157, 0.6321], ["Ta", "2b", 0.5, 0.3967, 0.0131], ["Ta", "2b", 0.5, 0.3991, 0.2521], ["O", "2a", 0, 0.0526, 0.1258], ["O", "2a", 0, 0.1882, 0.4429], ["O", "2a", 0, 0.1776, 0.8196], ["O", "2a", 0, 0.315, 0.6344], ["O", "2a", 0, 0.3769, 0.0193], ["O", "2b", 0.5, 0.004, 0.8892], ["O", "2b", 0.5, 0.1299, 0.5579], ["O", "2b", 0.5, 0.1278, 0.7072], ["O", "2b", 0.5, 0.1807, 0.0442], ["O", "2b", 0.5, 0.1986, 0.2159], ["O", "2b", 0.5, 0.3352, 0.9053], ["O", "2b", 0.5, 0.3386, 0.3572], ["O", "2b", 0.5, 0.3861, 0.5141], ["O", "2b", 0.5, 0.3862, 0.7528], ["O", "2b", 0.5, 0.4526, 0.135]], "relaxed_in": "r²SCAN", "starting_structure": "a calculated one from the Materials Project"}, "ground_state": {"method": "r²SCAN", "program": "dft", "energy_above_hull_meV_per_atom": 91, "magnetic_order": "none"}, "notes_on_the_results": {"notes": ["At Ta1, Ta2, Ta3, Ta4, Ta5, Ta6, O1, O2, O3, O4, O5, O6, O7, O8, O9, O10, O11, O12, O13, O14 and O15, a coarser mesh of k-points may change the gradient by up to a quarter, or by 0.04 × 10²¹ V/m² where it is small.", "Where the asymmetry is near 1, Vzz's sign and axis say little.", "The remaining notes are on the crystal's structure and ground state.", "The crystal's relaxation moved far from the starting structure."]}, "run_times": {"this_property": ["r²SCAN single point with electric field gradients, 2 runs (44 atoms): 50 s (96 k-points) and 59 s (168 k-points) on 16 vCPUs (AMD EPYC)."]}}